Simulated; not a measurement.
{"formula": "Ta3Ru4", "space_group": "Pnma", "property": "relaxed structure and formation energy", "method": {"name": "r²SCAN", "program": "dft", "known_error": "On alloys and other crystals with few anions or none in our tests, it missed measured formation enthalpies by 0.05 eV per atom and volumes by 1.5% on average. Its competing phases and elements may have used any of our builds. Put on one zero, their energies agreed within 0.13 meV per atom in nine of ten, but about one magnetic run in fifty ended in another state."}, "notes": ["A learned potential took the relaxation's first steps, and DFT finished it. No distortion of lower symmetry was looked for, except any that an order of spins or orbitals brings, so the crystal may be unstable against one.", "The values with spin–orbit coupling rest on a further run, with no atom moved. All the others leave it out.", "The hull is built from a list of measured and predicted phases of these elements, in the same method. Most of those were relaxed by a learned potential and then loosely by DFT, which in a few left the potential's cell as it was.", "In our tests the cohesive energies of 22 transition metals missed by 0.4 eV per atom on average, and a compound carries its elements' errors in proportion.", "The states at the Fermi level are averaged over about 0.1 eV.", "A label such as Ta1 counts that element's sites, in the structure's order.", "The formation energy is relative to bcc Ta and hcp Ru.", "Our list of phases has no other structure of this formula, so none was compared."], "structure": {"cell": {"a": 5.425, "b": 4.358, "c": 18.376}, "sites": [["Ta", "4c", 0.0023, 0.25, 0.108], ["Ta", "4c", 0.164, 0.25, 0.534], ["Ta", "4c", 0.343, 0.25, 0.8102], ["Ru", "4c", 0.0011, 0.25, 0.3938], ["Ru", "4c", 0.17, 0.25, 0.9635], ["Ru", "4c", 0.3245, 0.25, 0.6677], ["Ru", "4c", 0.3729, 0.25, 0.2621]], "relaxed_in": "r²SCAN", "before_relaxation": {"source": "a guess, made by putting other elements into another crystal's structure, and relaxing or resizing it with learned potentials", "space_group": "Pnma", "cell": {"a": 5.463, "b": 4.361, "c": 18.393}, "sites": [["Ta", "4c", 0.005, 0.25, 0.1078], ["Ta", "4c", 0.1614, 0.25, 0.5349], ["Ta", "4c", 0.3459, 0.25, 0.8107], ["Ru", "4c", 0.0057, 0.25, 0.3941], ["Ru", "4c", 0.17, 0.25, 0.9643], ["Ru", "4c", 0.3301, 0.25, 0.6681], ["Ru", "4c", 0.3721, 0.25, 0.2626]]}}, "values": {"formation_energy_eV_per_atom": -0.403, "energy_above_hull_meV_per_atom": 10, "cohesive_energy_eV_per_atom": 7.41, "band_gap_eV": 0.0, "states_at_fermi_level_per_eV_per_atom": 0.53, "unenhanced_sommerfeld_coefficient_mJ_per_K2_per_mol_of_atoms": 1.24, "density_g_per_cm3": 14.48, "volume_Å3_per_atom": 15.52, "magnetic_order": "none", "formation_energy_with_spin_orbit_eV_per_atom": -0.412, "band_gap_with_spin_orbit_eV": 0.0, "states_at_fermi_level_with_spin_orbit_per_eV_per_atom": 0.52, "dimensions_of_bonding": 3, "is_polar": false, "nearest_neighbours_Å": {"Ta–Ru": 2.49}, "neighbours": {"Ta1": "8 Ru at 2.49 to 2.81 Å and 5 Ta (2 at 3.14, 1 at 3.19 and 2 at 3.24 Å)", "Ta2": "8 Ru at 2.61 to 2.75 Å and 6 Ta at 3.08 to 3.35 Å", "Ta3": "10 Ru at 2.62 to 2.98 Å and 3 Ta (2 at 3.24 and 1 at 3.35 Å)", "Ru1": "7 Ta at 2.70 to 2.80 Å and 7 Ru at 2.95 to 3.18 Å", "Ru2": "8 Ta at 2.68 to 2.97 Å and 6 Ru at 3.06 to 3.18 Å", "Ru3": "6 Ta at 2.61 to 2.84 Å and 7 Ru (2 at 2.98, 4 at 3.02 and 1 at 3.06 Å)", "Ru4": "5 Ta (1 at 2.49, 2 at 2.63 and 2 at 2.98 Å) and 8 Ru at 2.75 to 3.15 Å"}, "lowest_mixture_of_other_formulas": [{"formula": "Ta3Ru5", "space_group": "Pbam", "share_of_atoms": 0.571, "formation_energy_eV_per_atom": -0.401, "structure_is_by_analogy": true}, {"formula": "TaRu", "space_group": "P2/m", "share_of_atoms": 0.429, "formation_energy_eV_per_atom": -0.429, "structure_is_from": "our own calculations"}], "energy_above_that_mixture_meV_per_atom": 10}, "notes_on_the_results": {"notes": ["The relaxed crystal is itself among the listed phases, one built by analogy with a form of Ru₄Si₃.", "No lower state came from starting with parallel or opposed spins."]}, "run_times": {"relaxation_and_ground_state": ["The learned potential PET-MAD, first guess at the structure, which DFT may not use (28 atoms): 12 s on 4 vCPUs (Intel Xeon).", "r²SCAN single point (28 atoms, 24 k-points, spin-polarised): 87 s on 4 vCPUs (Intel Xeon).", "r²SCAN single point, 14 runs: from 11 s (28 atoms, 96 k-points, light settings) to 1.8 min (56 atoms, 48 k-points, spin-polarised, light settings) on 16 vCPUs, summing to 8.4 min.", "r²SCAN relaxation (28 atoms, 96 k-points, 8 steps): 40 s on 16 vCPUs (Intel Xeon).", "r²SCAN single point with band energies (28 atoms, 120 k-points, bands at 128 k-points): 55 s on 16 vCPUs (Intel Xeon).", "r²SCAN single point with density of states (28 atoms, 50 k-points, 400-point k-mesh for the density of states): 33 s on 16 vCPUs (Intel Xeon).", "r²SCAN+SOC single point with density of states (28 atoms, 50 k-points, 400-point k-mesh for the density of states): 2.0 min on 16 vCPUs (Intel Xeon).", "Together these used 3.5 vCPU-hours."]}}